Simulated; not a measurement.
{"material": "amorphous SiO₂/largely crystalline HfO₂ with an oxide layer of 75% Dy and 25% Al", "family": "dipole layers between amorphous silica and largely crystalline hafnia", "design": {"dopant": "Dy", "codopant": "Al", "share": 25}, "added_cations_1e14_per_cm2": {"Al": 1.81, "Dy": 5.44}, "method": "Learned potentials made this structure. NEP89 quenched the two films, and PET-MAD relaxed them, and then, with every mass set to 25 u, melted the middle of the stack at 5000 K, held it at 3200 K for 4.5 ps, cooled it to 1400 K in 9 ps and then to 100 K, and relaxed it. r²SCAN in our DFT code at 500 eV (PAW, Γ point, dipole correction) then relaxed it for up to 12 steps, towards 0.12 eV/Å. Atoms tagged 0 stayed where the potentials put them, and those tagged 2 moved as one body. The undoped stacks' and crystalline oxides' values were calculated beforehand in our DFT code, with the same PAW files. A threshold shift is the vacuum step of a blank, which is the same stack with a layer of HfO₂, less this stack's. The learned potential is poor for open 4f shells, so it melted Y in place of Dy, and only the DFT relaxation tells the two apart. There Dy is trivalent, with its 4f electrons held in the core, so their levels are left out of the gap.", "check_against_measurements": "This method missed its check: for six elements, differences between mean shifts were 0.32 V off, where 0.25 was allowed and predicting no change gives 0.44. That supports a large change's direction, and not its size. The other quantities are unchecked. Measured with Al alone, in other stacks: +40 mV for each 10¹⁴/cm² (Suarez-Segovia et al., IEEE Electron Device Letters), and +0.12 V for 0.56 nm of its oxide (Zheng et al., IEEE Transactions on Electron Devices, 2022). Measured with Dy alone, in other stacks: about −0.25 V from a 1 nm cap, of which an unknown share reached the interface (Van Elshocht et al., Journal of Vacuum Science and Technology B 27, 209, 2009).", "limits": "There is no silicon channel, gate metal or fixed charge, and the layer was put at the interface by hand. The potentials have no explicit long-range electrostatics. PET-MAD's energies favour large dipoles more than r²SCAN's do, so it probably exaggerates differences between layers. The slab's free faces can set its gap. The melt's height is fixed by an assumed volume for each oxide, which the added thickness mostly repeats.", "note": "This is one small glass. Its step scatters from glass to glass by 0.6 to 1.2 V, depending on the layer, so only the mean of many is a prediction. A state's shares are as our DFT code divides it among the atoms, and another division would give other shares.", "caution": "Some of these results are doubtful; see the notes after them.", "zero_of_the_shifts": "The blank only adds HfO₂ to HfO₂, which should shift nothing, yet its vacuum step lies 0.26 ± 0.05 V from that of the stack with no layer, for an unknown cause. So the zero of these shifts is unsure by about that much, and those from the blank were mostly more negative than the measured ones.", "threshold_shift_of_all_cells_V": {"mean": -0.287, "standard_error": 0.082, "cells": 128, "mean_from_the_stack_with_no_layer": -0.023}, "r2SCAN": {"vacuum_step_hafnia_less_silica_eV": -1.606, "slab_gap_eV": 3.968, "highest_filled_state_shares": {"O": 0.94, "Si": 0.02, "Hf": 0.02, "Dy": 0.01, "Al": 0.01}, "lowest_empty_state_shares": {"O": 0.41, "Si": 0.0, "Hf": 0.59, "Dy": 0.0, "Al": 0.0}, "threshold_shift_V": 0.552, "largest_force_left_eV_per_angstrom": 0.458, "dopants": {"Al": {"effective_coordination_number": 3.95, "oxygen_bond_angstrom": 1.763, "share_of_its_oxygens_on_Si": 0.71, "share_of_its_oxygens_on_Hf": 0.14}, "Dy": {"effective_coordination_number": 5.4, "oxygen_bond_angstrom": 2.291, "share_of_its_oxygens_on_Si": 0.43, "share_of_its_oxygens_on_Hf": 0.61}}, "Si_O_Si_bridges": 40, "oxygens_on_one_Si": 15, "O_O_bonds": 0}, "structure_from_the_learned_potentials": {"cell_angstrom": [10.5, 10.5, 29.0], "elements": "O Si O O O Si Si Si Si O O Si O O Si O O Si O O O Si O O O O O Si Si Si O O O O O Si O Si O Si O O O Si Si O O O Si Si O O Si O Si O O O O O O Si O O Si O O O O O O Si Hf O O Hf O Hf O Hf O O Hf O Hf O O O O O Hf Hf Hf O O Hf O O O Hf O Hf O Hf O O O O Hf Hf Hf Hf O Hf O O O Hf O O O O O Hf O Hf O O O O Hf O O O O Hf O O O O O Hf O O O O Dy Dy O O Al O Dy O O Dy O Dy O Al O O Dy O", "tags": "00010110100001111010110111100011010001011100000110011110100001100101011122221121112222111111222122112222111122111222211221212211111221112122221111111111111111111111", "positions_angstrom": [[9.705, 2.914, 5.303], [5.353, 4.503, 6.714], [2.316, 9.972, 5.828], [3.224, 3.448, 12.128], [0.91, 6.389, 7.644], [9.02, 9.979, 10.795], [8.742, 2.395, 10.84], [0.956, 6.766, 6.044], [2.337, 7.561, 11.643], [6.154, 0.969, 7.91], [7.594, 1.298, 5.741], [10.492, 2.656, 8.454], [0.578, 3.699, 7.358], [5.953, 8.092, 9.697], [2.186, 2.559, 13.028], [1.68, 7.086, 10.169], [2.491, 10.369, 10.207], [9.18, 1.547, 6.08], [2.881, 2.339, 14.484], [6.654, 5.392, 6.335], [8.753, 4.626, 13.605], [2.407, 10.339, 11.866], [1.204, 1.643, 8.831], [1.628, 1.23, 12.325], [9.027, 9.742, 12.35], [6.31, 9.015, 12.725], [4.896, 5.334, 13.069], [7.882, 5.614, 7.34], [3.874, 9.891, 6.364], [2.011, 6.292, 8.829], [2.029, 6.401, 12.685], [7.333, 6.133, 10.465], [5.508, 2.968, 6.197], [3.914, 7.937, 11.546], [10.183, 0.298, 5.73], [0.75, 9.684, 6.293], [4.953, 0.424, 5.662], [7.416, 7.543, 9.527], [9.308, 1.839, 7.678], [4.035, 3.796, 9.322], [8.266, 0.912, 10.427], [4.16, 2.198, 9.174], [0.666, 5.363, 5.221], [6.073, 1.426, 6.344], [3.725, 6.947, 6.527], [9.153, 5.271, 6.496], [5.13, 4.514, 8.335], [2.646, 4.688, 9.26], [4.795, 3.936, 12.267], [10.303, 4.247, 6.037], [4.221, 5.457, 6.069], [9.836, 3.124, 9.848], [1.18, 0.079, 9.256], [0.0, 10.266, 10.272], [6.937, 4.646, 10.012], [3.804, 10.355, 7.929], [9.356, 2.362, 12.326], [2.442, 7.147, 5.591], [4.506, 8.368, 6.29], [0.769, 9.697, 7.927], [0.193, 8.203, 5.828], [7.922, 7.722, 16.036], [5.747, 2.98, 13.095], [7.91, 7.113, 7.991], [4.909, 0.551, 8.878], [1.613, 8.947, 12.164], [7.689, 4.542, 8.561], [5.257, 10.486, 10.293], [3.37, 6.848, 8.123], [8.176, 8.781, 17.359], [8.472, 8.657, 10.017], [9.719, 3.38, 13.523], [0.771, 6.508, 23.34], [0.762, 2.506, 21.772], [0.77, 5.031, 21.956], [4.268, 1.254, 23.352], [4.672, 0.57, 18.698], [2.682, 10.124, 18.272], [2.52, 5.358, 23.772], [0.717, 2.389, 19.736], [3.903, 3.16, 17.853], [7.741, 0.209, 14.763], [6.018, 3.918, 22.246], [6.02, 0.106, 23.779], [0.767, 1.251, 23.352], [7.766, 10.285, 21.958], [2.28, 1.07, 19.646], [2.504, 3.685, 20.058], [4.093, 8.71, 17.857], [3.854, 6.112, 18.364], [8.136, 1.579, 16.031], [4.183, 2.285, 19.618], [7.769, 6.507, 23.343], [4.265, 7.755, 21.765], [0.768, 10.286, 21.951], [4.843, 6.83, 16.646], [2.517, 2.548, 23.727], [7.764, 2.508, 21.767], [6.584, 2.764, 15.702], [9.455, 10.128, 18.264], [6.021, 7.797, 23.72], [7.768, 1.256, 23.351], [4.27, 10.282, 21.964], [2.518, 3.916, 22.251], [0.769, 3.333, 17.968], [3.763, 10.376, 12.733], [9.633, 1.117, 19.646], [9.419, 8.912, 20.058], [6.018, 9.169, 22.248], [9.518, 9.172, 22.237], [5.972, 9.712, 17.733], [2.48, 4.668, 18.007], [9.578, 2.612, 14.988], [4.269, 6.502, 23.347], [2.512, 7.8, 23.718], [9.511, 2.552, 23.728], [7.764, 7.757, 21.758], [0.601, 7.666, 19.624], [2.555, 8.54, 20.04], [9.52, 5.362, 23.77], [4.268, 5.031, 21.957], [8.307, 3.222, 17.77], [9.519, 7.803, 23.708], [4.54, 7.514, 19.689], [4.265, 2.504, 21.767], [2.517, 9.168, 22.243], [1.079, 6.084, 18.513], [9.251, 6.467, 19.448], [6.148, 7.529, 18.183], [6.055, 9.04, 20.068], [7.53, 7.416, 19.728], [9.52, 0.108, 23.768], [6.019, 5.356, 23.771], [6.283, 8.025, 15.764], [2.508, 0.812, 16.746], [7.916, 2.396, 19.482], [2.514, 0.106, 23.771], [9.513, 3.668, 20.106], [7.768, 5.035, 21.955], [0.771, 7.757, 21.754], [6.016, 2.548, 23.722], [9.517, 3.92, 22.251], [6.035, 3.042, 19.95], [5.273, 0.04, 16.059], [10.002, 0.859, 16.846], [0.783, 9.152, 18.2], [3.023, 5.584, 14.29], [1.09, 2.31, 15.969], [2.051, 4.554, 16.091], [8.566, 8.129, 14.65], [7.912, 9.386, 13.579], [5.162, 4.269, 10.619], [9.544, 5.006, 17.902], [7.476, 3.412, 10.858], [8.25, 6.219, 16.536], [4.522, 2.104, 15.97], [3.648, 7.511, 15.213], [4.743, 9.214, 14.231], [0.894, 3.511, 13.47], [5.322, 8.927, 11.125], [4.98, 5.121, 15.766], [7.492, 0.696, 18.1], [6.7, 4.522, 14.38], [6.042, 6.298, 20.333]]}, "structure_after_r2SCAN": {"cell_angstrom": [10.5, 10.5, 29.0], "elements": "O Si O O O Si Si Si Si O O Si O O Si O O Si O O O Si O O O O O Si Si Si O O O O O Si O Si O Si O O O Si Si O O O Si Si O O Si O Si O O O O O O Si O O Si O O O O O O Si Hf O O Hf O Hf O Hf O O Hf O Hf O O O O O Hf Hf Hf O O Hf O O O Hf O Hf O Hf O O O O Hf Hf Hf Hf O Hf O O O Hf O O O O O Hf O Hf O O O O Hf O O O O Hf O O O O O Hf O O O O Dy Dy O O Al O Dy O O Dy O Dy O Al O O Dy O", "tags": "00010110100001111010110111100011010001011100000110011110100001100101011122221121112222111111222122112222111122111222211221212211111221112122221111111111111111111111", "positions_angstrom": [[9.705, 2.914, 5.303], [5.353, 4.503, 6.714], [2.316, 9.972, 5.828], [2.729, 3.496, 11.891], [0.91, 6.389, 7.644], [8.869, 9.949, 10.703], [8.483, 2.327, 10.648], [0.956, 6.766, 6.044], [2.134, 7.602, 11.607], [6.154, 0.969, 7.91], [7.594, 1.298, 5.741], [10.492, 2.656, 8.454], [0.578, 3.699, 7.358], [5.792, 8.117, 9.466], [1.616, 2.681, 12.775], [1.639, 7.187, 10.087], [2.378, 10.387, 10.305], [9.18, 1.547, 6.08], [2.287, 2.613, 14.265], [6.654, 5.392, 6.335], [8.091, 4.475, 13.463], [2.162, 10.403, 11.958], [1.204, 1.643, 8.831], [1.218, 1.236, 12.223], [8.814, 9.8, 12.267], [6.087, 8.879, 12.498], [4.428, 5.271, 13.024], [7.882, 5.614, 7.34], [3.874, 9.891, 6.364], [2.011, 6.292, 8.829], [1.758, 6.387, 12.526], [6.972, 6.09, 10.359], [5.508, 2.968, 6.197], [3.738, 8.048, 11.608], [10.183, 0.298, 5.73], [0.75, 9.684, 6.293], [4.953, 0.424, 5.662], [7.255, 7.5, 9.46], [9.308, 1.839, 7.678], [3.933, 3.768, 9.276], [8.116, 0.826, 10.184], [4.112, 2.187, 9.086], [0.666, 5.363, 5.221], [6.073, 1.426, 6.344], [3.725, 6.947, 6.527], [9.153, 5.271, 6.496], [5.13, 4.514, 8.335], [2.572, 4.684, 9.184], [4.306, 3.907, 12.196], [10.303, 4.247, 6.037], [4.221, 5.457, 6.069], [9.735, 3.059, 9.839], [1.107, 0.073, 9.274], [-0.129, 10.2, 10.204], [6.672, 4.594, 9.838], [3.804, 10.355, 7.929], [8.875, 2.266, 12.205], [2.442, 7.147, 5.591], [4.506, 8.368, 6.29], [0.769, 9.697, 7.927], [0.193, 8.203, 5.828], [7.472, 7.333, 15.63], [5.057, 2.844, 13.108], [7.91, 7.113, 7.991], [4.909, 0.551, 8.878], [1.435, 8.964, 12.206], [7.689, 4.542, 8.561], [5.151, 10.505, 10.324], [3.37, 6.848, 8.123], [7.578, 8.452, 16.942], [8.299, 8.571, 10.048], [9.182, 3.347, 13.355], [0.25, 6.138, 22.968], [0.242, 2.136, 21.4], [0.25, 4.661, 21.584], [3.748, 0.884, 22.98], [4.128, 0.192, 18.354], [2.144, 9.746, 17.822], [1.999, 4.987, 23.4], [0.187, 1.99, 19.392], [3.237, 2.646, 17.309], [7.306, 0.132, 14.503], [5.497, 3.547, 21.874], [5.5, -0.264, 23.406], [0.246, 0.881, 22.979], [7.246, 9.914, 21.585], [1.728, 0.696, 19.171], [2.031, 3.308, 19.677], [3.577, 8.34, 17.551], [3.377, 5.745, 18.11], [7.694, 1.472, 15.786], [3.648, 1.954, 19.152], [7.248, 6.137, 22.97], [3.744, 7.384, 21.392], [0.248, 9.916, 21.578], [4.276, 6.537, 16.374], [1.996, 2.178, 23.354], [7.243, 2.137, 21.394], [6.045, 2.537, 15.512], [8.916, 9.763, 17.867], [5.5, 7.427, 23.348], [7.247, 0.885, 22.978], [3.749, 9.912, 21.591], [1.998, 3.545, 21.878], [0.324, 2.926, 17.667], [3.372, 10.54, 13.051], [9.094, 0.749, 19.269], [8.865, 8.559, 19.68], [5.498, 8.799, 21.876], [8.997, 8.802, 21.864], [5.474, 9.432, 17.477], [2.053, 4.311, 17.648], [9.202, 2.556, 14.812], [3.748, 6.132, 22.975], [1.992, 7.43, 23.345], [8.99, 2.181, 23.356], [7.244, 7.387, 21.385], [0.093, 7.319, 19.268], [2.029, 8.218, 19.692], [8.999, 4.992, 23.398], [3.747, 4.661, 21.585], [7.886, 2.978, 17.447], [8.998, 7.432, 23.335], [4.024, 7.187, 19.351], [3.744, 2.133, 21.395], [1.996, 8.798, 21.87], [0.681, 5.663, 18.414], [8.757, 6.148, 18.924], [5.653, 7.236, 17.78], [5.559, 8.697, 19.713], [7.041, 7.06, 19.332], [8.999, -0.263, 23.396], [5.498, 4.985, 23.398], [5.87, 7.084, 15.163], [2.082, 0.305, 16.193], [7.426, 2.105, 19.124], [1.993, -0.265, 23.399], [9.023, 3.306, 19.774], [7.247, 4.664, 21.582], [0.25, 7.386, 21.381], [5.495, 2.178, 23.349], [8.996, 3.549, 21.879], [5.501, 2.692, 19.533], [4.875, -0.552, 15.669], [9.524, 0.551, 16.524], [0.244, 8.785, 17.808], [2.336, 5.281, 14.194], [0.665, 1.934, 15.769], [1.074, 4.532, 15.925], [8.172, 7.998, 14.384], [7.61, 9.323, 13.377], [4.86, 4.23, 10.621], [9.284, 4.689, 17.395], [7.148, 3.265, 10.585], [7.942, 5.864, 16.1], [4.121, 1.558, 15.117], [3.066, 7.232, 15.004], [4.333, 8.665, 13.835], [0.318, 3.653, 13.062], [5.207, 8.862, 10.934], [4.102, 4.745, 15.652], [6.991, 0.426, 17.742], [6.104, 4.469, 14.423], [5.549, 5.961, 19.936]]}, "notes_on_the_results": {"known_limit": "Where our DFT code holds a lanthanide's 4f shell in the core, it uses pslibrary's PAW files with an added f projector. That projector was set by agreement with VASP, so a repeat in VASP isn't wholly independent. "}, "run_times": ["melt and quench of 2 cells with the learned potential PET-MAD, 64 runs (164 atoms): 2,226 to 5,604 s each on 4 vCPUs (AMD EPYC, Intel Xeon).", "r²SCAN relaxation in our DFT code, 128 runs (164 atoms): 126 to 999 s each on 16 vCPUs (AMD EPYC, Intel Xeon).", "HSE06 single point in our DFT code, 4 runs (164 atoms): 630 to 1,630 s each on 16 vCPUs (AMD EPYC, Intel Xeon)."]}